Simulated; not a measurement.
{"formula": "HfS2", "space_group": "P-3m1", "property": "a dopant's or impurity's charge states, levels and formation energy", "of": {"defect": "Be on Hf's site"}, "series": ["Guests on Hf's site in HfS2 (P-3m1)", "Be on Hf's site in different crystals"], "results": {"r²SCAN+rVV10": {"method": {"name": "r²SCAN+rVV10 supercell at one k-point, searched from several starting structures in PBEsol, corrected for its size, and set against HSE06's band edges, with the energies of the states that are stable or nearly so from a larger supercell of 108 atoms at four k-points", "program": "VASP 6.6.1 for the supercells and the alignment of the band edges, and our DFT code for the host's permittivities, gap in HSE06 and competing phases, with our own scripts for the search, the relaxations and the size correction", "known_error": "As it's run here, against 16 measured levels of s and p elements on a site (12 in Si or Ge), this method was 0.09 eV off on average, or 7% of the gap (34% at worst), where guessing mid-gap is 31% off. That passed our mark. It gave no value for 2 more. The tests of the method as it's run here weren't blind: the calculation, and our rules for which values count, were refined after results on those cases had been seen, though nothing was fitted to them. Formation energies were checked only for 8 interstitial 3d metals in Si, and were 0.43 eV (16%) from measured ones on average, and mostly too low.", "formation_energies": "They are VASP's, all lowered by 0.11 eV, which is our DFT code's difference from it on single points at a charge of −2, each with its own elements. That is because VASP's PAW files here are lighter."}, "values": {"host_band_gap_in_HSE06_eV": 1.85, "stable_charges": [0, -2], "further_charges_may_be_stable": true, "transition_levels": [{"charges": "0/-2", "above_valence_band_eV": 0.66, "below_conduction_band_eV": 1.19}], "formation_energy_with_fermi_level_at_valence_band_top_eV": {"0": 2.66, "-2": 3.98}, "formation_energy_with_fermi_level_in_mid_gap_eV": 2.13, "growth_for_these_energies": {"favours_the_defect": "most", "chemical_potentials_from_elements_at_0_K_eV": {"Be": -2.32, "Hf": -5.1}, "in_equilibrium_with": ["solid BeS from the Materials Project", "solid HfS₃ from the Materials Project"]}}, "bader_charges": {"method": "Bader's partition of r²SCAN+rVV10's density in our DFT code, on VASP's structures and spins, in units of e. They are usually much smaller than formal charges.", "by_the_cell's_charge": {"0": {"atom_that_it_replaces": 2.25, "nearest_neighbours": [{"element": "S", "count": 4, "mean_charge": -1.12, "in_the_perfect_crystal": -1.12}]}, "−2": {"atom_that_it_replaces": 2.25, "nearest_neighbours": [{"element": "S", "count": 3, "mean_charge": -1.35, "in_the_perfect_crystal": -1.12}]}}}, "second_code": {"method": "Our DFT code repeated the stable states in r²SCAN+rVV10 as single points on VASP's structures and spins, with its own PAW files and its own energies of the elements. It then searched each for a lower electronic state, with the spin free and the atoms held. The structures, the band edges, any change in a larger supercell and any hydrogen-like estimate are taken from the first calculation, so those aren't checked.", "levels_above_valence_band": {"(0/−2)": {"VASP_eV": 0.66, "dft_eV": 0.63, "difference_as_percent_of_the_gap": -1.5}}, "formation_energy_from_the_elements_in_mid_gap": {"VASP_eV": 5.02, "dft_eV": 4.91, "difference_as_percent": -2.2}, "search_by_charge": {"0": "It found no state more than 0.05 eV lower.", "−2": "It found no state more than 0.05 eV lower."}}}, "HSE06": {"method": {"name": "HSE06 supercell at one k-point, with the atoms relaxed from where r²SCAN+rVV10 left them after a search in PBEsol, and corrected for its size, with r²SCAN+rVV10's changes of energy in a larger supercell of 108 atoms at four k-points", "program": "Our DFT code, after the semilocal runs in VASP 6.6.1, with our own scripts for the search, the relaxations and the size correction", "known_error": "As it's run here, against 18 measured levels of s and p elements on a site (13 in Si or Ge), this method was 0.08 eV off on average, or 9% of the gap (36% at worst), and mostly too high, where guessing mid-gap is 32% off. That passed our mark. The tests of the method as it's run here weren't blind: the calculation, and our rules for which values count, were refined after results on those cases had been seen, though nothing was fitted to them."}, "values": {"host_band_gap_eV": 1.86, "stable_charges": [0, -2], "further_charges_may_be_stable": true, "transition_levels": [{"charges": "0/-2", "above_valence_band_eV": 0.85, "below_conduction_band_eV": 1.01}]}}, "DD-RSH-CAM": {"method": {"name": "DD-RSH-CAM supercell at one k-point, with the atoms relaxed from where r²SCAN+rVV10 left them after a search in PBEsol, and corrected for its size, with r²SCAN+rVV10's changes of energy in a larger supercell of 108 atoms at four k-points", "program": "Our DFT code, after the semilocal runs in VASP 6.6.1, with our own scripts for the search, the relaxations and the size correction", "known_error": "As it's run here, against 16 measured levels of s and p elements on a site (13 in Si or Ge), this method was 0.10 eV off on average, or 10% of the gap (42% at worst), and mostly too high, where guessing mid-gap is 31% off. That passed our mark. It gave no value for 2 more. The tests of the method as it's run here weren't blind: the calculation, and our rules for which values count, were refined after results on those cases had been seen, though nothing was fitted to them."}, "values": {"host_band_gap_eV": 2.07, "stable_charges": [0, -2], "further_charges_may_be_stable": true, "transition_levels": [{"charges": "0/-2", "above_valence_band_eV": 0.98, "below_conduction_band_eV": 1.08}]}}}, "formation_energy_from_the_elements_in_mid_gap": {"about": "The guest comes from its element at 0 K, and any atom that it replaces returns to its own, so no compound limits their chemical potentials. The Fermi level is in the middle of HSE06's gap, and each method has its own lowest charge there. The elements have r²SCAN's structures and magnetic orders in each method, but for weak moments and moves worth under 0.05 eV, and any change that r²SCAN found in a larger supercell is added in each. Unless it's noted otherwise, the r²SCAN and rev-vdW-DF2 values are VASP's, shifted by our DFT code's difference from it on single points in r²SCAN. The HSE06 value comes from the same code and supercells as its levels, with no dispersion forces. The rev-vdW-DF2 value comes from single points in VASP on r²SCAN's structures and spins, at each charge within 0.5 eV of the lowest in r²SCAN. HSE06's and rev-vdW-DF2's formation energies haven't been checked against measurements. HSE06's value rests on elemental Hf, and a hybrid is poorly suited to a metal with partly filled d bands.", "r²SCAN+rVV10": {"program": "VASP, shifted towards our DFT code", "charge": -2, "energy_eV": 4.91}, "HSE06": {"program": "our DFT code", "charge": -2, "energy_eV": 5.12, "by_charge_with_fermi_level_at_valence_band_top_eV": {"0": 5.28, "−2": 6.98}}, "rev-vdW-DF2": {"program": "VASP, shifted towards our DFT code", "charge": -2, "energy_eV": 4.38}, "agreement": {"on_the_sign": "they agree", "spread_eV": 0.74, "spread_as_percent_of_the_mean_size": 15}}, "explaining_quantities": {"about": "These are for the first supercell, and the charges that came out stable, except those whose energy is only an estimate. Each functional relaxes from the last one's structure, and stops once it's predicted to gain under 8 meV more (16 in r²SCAN, after its first step), so distances may be a few hundredths of an Å off its own minimum, or still the last one's. One k-point can split bonds that should be equal, by as much as 6% for a soft centre in a narrow gap, and so a splitting of that size doesn't show a real distortion. A guest's move off its site may be false too. Orbitals are Kohn–Sham ones at the supercell's one k-point, which misses the band edges, and count from that functional's own valence-band top with no correction for the cell's charge, so they aren't transition levels. The nearest atoms needn't all be bonded.", "host_band_edges_on_r²SCAN+rVV10's_structure_with_the_mean_potentials_aligned": {"r²SCAN+rVV10": {"valence_band_top_eV": 0.0, "conduction_band_bottom_eV": 1.35}, "HSE06": {"valence_band_top_eV": -0.3, "conduction_band_bottom_eV": 1.55}}, "host_static_permittivity_in_r²SCAN_principal_values": [5.4, 35.5, 35.5], "r²SCAN+rVV10": {"moments_and_shares": "within VASP's atomic spheres", "nearest_atoms_of_the_replaced_atom_Å": {"S": [2.54, 2.54, 2.54, 2.54, 2.54, 2.54]}, "by_charge": {"0": {"nearest_atoms_Å": {"S": [2.09, 2.11, 2.13, 2.19], "Hf": [2.94, 3.02]}, "guest_off_its_site_Å": 0.95, "largest_move_of_a_host_atom_Å": 1.29, "the_cell's_moment_μB": 0, "highest_filled_orbital": {"eV": -0.2, "percent_on_the_guest": 0}, "lowest_empty_orbital": {"eV": 1.58, "percent_on_the_guest": 0}}, "-2": {"nearest_atoms_Å": {"S": [2.05, 2.06, 2.06, 3.42, 3.42, 3.42]}, "guest_off_its_site_Å": 1.13, "largest_move_of_a_host_atom_Å": 0.12, "the_cell's_moment_μB": 0, "highest_filled_orbital": {"eV": 0.29, "percent_on_the_guest": 0}, "lowest_empty_orbital": {"eV": 1.37, "percent_on_the_guest": 0}}}}, "HSE06": {"moments_and_shares": "Hirshfeld's and Voronoi's, in our DFT code", "nearest_atoms_of_the_replaced_atom_Å": {"S": [2.54, 2.54, 2.54, 2.54, 2.54, 2.54]}, "by_charge": {"0": {"nearest_atoms_Å": {"S": [2.09, 2.11, 2.13, 2.19, 3.03], "Hf": [2.94]}, "guest_off_its_site_Å": 0.95, "largest_move_of_a_host_atom_Å": 1.27, "the_cell's_moment_μB": 0, "highest_filled_orbital": {"eV": -0.22, "percent_on_the_guest": 0}, "lowest_empty_orbital": {"eV": 2.12, "percent_on_the_guest": 0}}, "-2": {"nearest_atoms_Å": {"S": [2.05, 2.06, 2.06, 3.41, 3.41, 3.41]}, "guest_off_its_site_Å": 1.12, "largest_move_of_a_host_atom_Å": 0.12, "the_cell's_moment_μB": 0, "highest_filled_orbital": {"eV": 0.3, "percent_on_the_guest": 1}, "lowest_empty_orbital": {"eV": 1.89, "percent_on_the_guest": 0}}}}, "DD-RSH-CAM": {"moments_and_shares": "Hirshfeld's and Voronoi's, in our DFT code", "nearest_atoms_of_the_replaced_atom_Å": {"S": [2.54, 2.54, 2.54, 2.54, 2.54, 2.54]}, "by_charge": {"0": {"nearest_atoms_Å": {"S": [2.09, 2.11, 2.13, 2.19, 3.03], "Hf": [2.94]}, "guest_off_its_site_Å": 0.95, "largest_move_of_a_host_atom_Å": 1.27, "the_cell's_moment_μB": 0, "highest_filled_orbital": {"eV": -0.22, "percent_on_the_guest": 0}, "lowest_empty_orbital": {"eV": 2.33, "percent_on_the_guest": 0}}, "-2": {"nearest_atoms_Å": {"S": [2.05, 2.06, 2.06, 3.41, 3.41, 3.41]}, "guest_off_its_site_Å": 1.12, "largest_move_of_a_host_atom_Å": 0.12, "the_cell's_moment_μB": 0, "highest_filled_orbital": {"eV": 0.3, "percent_on_the_guest": 1}, "lowest_empty_orbital": {"eV": 2.11, "percent_on_the_guest": 0}}}}}, "structure": {"host": {"relaxed_in": "r²SCAN+rVV10", "relaxed_by": "our DFT code", "cell": {"a": 3.63, "c": 5.88}, "sites": [["Hf", "1a", 0, 0, 0], ["S", "2d", "1/3", "2/3", 0.2446]], "starting_structure": "a calculated one from the Materials Project"}, "defect_in_r²SCAN+rVV10": {"supercell_vectors_Å": [[10.891, 0.0, 0.0], [5.446, 9.432, 0.0], [0.0, 0.0, 11.76]], "the_16_nearest_atoms_from_the_guest_by_charge_Å": {"0": [["S", -1.16, -1.49, 0.92], ["S", 0.57, 1.76, 1.03], ["S", -1.02, 0.61, -1.77], ["S", 2.01, -0.86, -0.16], ["Hf", -2.87, -0.42, -0.49], ["Hf", -1.15, 2.76, -0.44], ["S", 2.44, 0.41, -1.8], ["S", -3.01, 1.71, 0.92], ["S", 0.51, -2.79, -2.31], ["Hf", 2.44, 2.77, -0.36], ["Hf", -1.12, -3.53, -0.72], ["S", -1.19, 0.6, 3.9], ["S", 0.69, 3.74, -1.92], ["S", -3.02, -2.46, -1.99], ["Hf", 2.36, -3.56, -0.98], ["Hf", 4.51, -0.36, -0.58]], "-2": [["S", -1.76, -1.01, 0.31], ["S", 1.77, -1.01, 0.31], ["S", 0.01, 2.04, 0.3], ["S", 1.9, 1.09, -2.62], ["S", -1.89, 1.1, -2.63], ["S", 0.01, -2.19, -2.63], ["Hf", -1.74, -3.08, -1.21], ["Hf", -3.54, 0.04, -1.21], ["Hf", 1.75, -3.08, -1.21], ["Hf", -1.79, 3.06, -1.21], ["Hf", 1.81, 3.06, -1.21], ["Hf", 3.55, 0.03, -1.21], ["S", -1.8, 1.05, 3.33], ["S", 0.01, -2.09, 3.33], ["S", 1.82, 1.05, 3.33], ["S", 0.01, -4.19, 0.29]]}}}, "notes": {"on all the methods": ["Charges from 0 to −2 were calculated, in a supercell of 54 atoms whose images lie 10.9 Å apart. There, at one mean-value k-point, away from Γ, VASP relaxed 54 defect structures with PBEsol, and then, with r²SCAN+rVV10, the best at each charge that the defect held. A relaxation stops, often at its first step in the second functional, once it is predicted to gain under 4 meV more in the first or 8 meV in the second (16 after its first step), and that gain is counted. One that runs out of steps may have up to 50 meV left. The size correction (after Kumagai and Oba) uses a static permittivity of 5 to 36 by axis. Of the structures in PBEsol, 36 began from random distortions, at charges of 0, −1 and −2. Where PBEsol left other forms near the best there, the lowest few were relaxed in r²SCAN+rVV10 too. Last, two in PBEsol began from the best structure of a nearby charge. That stage, with its finds carried to nearby charges, lowered the first supercell's own state by 0.40 eV at 0. Since the first supercell's size can decide between close structures, one more of them, at a charge of 0, was relaxed in r²SCAN+rVV10 in a larger one too. No clearly lower state came of that.", "No run was made at a positive charge, since the search stops where PBEsol shows no level of the defect's own for more holes, so such a state isn't ruled out.", "This Be has no valence electron left to give once the defect's charge is −2, so at 0 the further holes are on the host's atoms.", "Only the nearest neighbours are listed, so longer bonds may be left out.", "Every value leaves out spin–orbit coupling, which in r²SCAN+rVV10 hardly changes the host's gap.", "The host was relaxed with its symmetry kept. On a coarser k-mesh that both codes took, VASP's gap with the supercell's PAW files differs from our DFT code's in HSE06 by −0.019 eV (−1.0%), and in DD-RSH-CAM by −0.070 eV (−3.4%). The conduction-band bottom is set by our DFT code's gap, so depths below it from VASP's cells would change by as much against VASP's own.", "DD-RSH-CAM's share of exact exchange comes from the electronic permittivity in r²SCAN, and wasn't made self-consistent. Fitted to the screening in the random-phase approximation on r²SCAN's bands, its inverse range is 1.31 Å⁻¹.", "The search can still miss a lower structure. In 91 settled defects of a random sample, twelve further random starting structures at each charge that they held lowered the least energy at some Fermi level by over 0.1 eV in 11, in r²SCAN's first supercell. The median of those falls was 0.4 eV (17% of the gap), and the largest 1.9 eV. Counting unstable charges too, 27 of 424 states fell by over 0.1 eV. This record's values include no such further random structures.", "At a charge of 0, the stage with random starts replaced the search's earlier state, for a gain of under 0.5 eV. That earlier state may not have gone on to any larger supercell or hybrid, where it could be the lower. ", "To scale any error here, 0.1 eV is 5.4% of this crystal's gap in HSE06. The tests and other runs of ours that the methods' notes cite mostly used earlier builds of the programs."], "on r²SCAN+rVV10": ["Aligned by the mean electrostatic potential, HSE06's valence-band top lies 0.30 eV below r²SCAN+rVV10's, and its conduction-band bottom 0.20 eV above r²SCAN+rVV10's, whose gap is 1.35 eV with the supercell's settings. Unless it is said below, a deep level stays put while those edges move, so its depth changes by that edge's shift.", "With r²SCAN+rVV10, VASP also relaxed the states that are stable or nearly so in a larger supercell, of 108 atoms whose images lie 13.9 Å apart, and corrected them likewise. That changed their energies by +0.18 eV at 0, −0.03 eV at −1, +0.02 eV at −1 with the hole trapped, −0.03 eV at −1 with the hole trapped in another way and −0.31 eV at −2. In that cell they and the perfect crystal were last relaxed with four k-points in place of one, which by itself changed their energies by up to 0.01 eV, except that a state with a trapped or a widely spread carrier kept one, and takes that change from a state without it. The results include those changes, while the structures and the relaxation that follows a capture are the first cell's. Any other charge takes the change of the nearest one that was repeated without a trapped carrier. Counting from the valence-band top, the first cell alone gave (0/−2) at 0.91 eV. A still larger cell might move (0/−2) and the formation energy by up to as much again, either way.", "The level (0/−2) takes more than one electron at once (negative U), and there the charge −1 lies 0.25 eV higher with its hole self-trapped (and its self-interaction taken out).", "At a charge of −2, it has 3 S at 2.06 Å, where Hf had 6 S at 2.54 Å (of which 3 S are now 3.42 Å away), and lies 1.1 Å off the site. At a charge of 0, it has 4 S at 2.09 to 2.19 Å, where Hf had 6 S at 2.54 Å (of which 2 S are now 3.06 to 3.66 Å away), and lies 0.9 Å off the site, and one S atom has moved 1.3 Å towards the defect's site, and two S have formed a bond of 2.12 Å.", "The following capture's numbers are only for information, and aren't settled, since one of its two states is never stable. At a charge of −1 the defect can capture an electron from the conduction-band bottom, which frees 1.44 eV. The atoms then move, by 3.9 amu^½ Å in mass-weighted distance, and give 0.54 eV to phonons, so the emission peaks at 0.90 eV. Of that relaxation, 0.21 eV is the correction for the cell's size, mostly for the ions' polarisation beyond it. The motion and its forces are only those within the cell. By the forces that set off that motion, the phonons' mean energy is 27 meV, and so the Huang–Rhys factor is 20. That makes the band 0.28 eV wide at half its height in the cold, and 0.41 eV at 300 K. The two states' parabolas cross 0.38 eV up, which is the classical barrier to capture without light. Any error in HSE06's gap passes into these energies. This capture is at the level (−1/−2), 0.42 eV above the valence-band top and 1.44 eV below the conduction-band bottom. That isn't among the levels above, since the state at a charge of −1 misses being stable by 0.25 eV where it comes nearest. In that state the hole traps itself. 53% of its orbital is on one S, with 12% in all on two more S nearby. The first S's 2 bonds to Hf, of 2.42 Å, lengthen by 0.12 Å.", "With the Fermi level at the valence-band top, the formation energy is 3.56 eV at a charge of −1. By these runs that charge is never stable.", "The chemical potentials rest on energies at 0 K in r²SCAN+rVV10, by our DFT code, of the elements, the host and any competing phases, each relaxed within its symmetry and searched for lower magnetic states in small cells. Those phases were picked from lists of known and predicted crystals by earlier calculations and learned potentials' estimates, so one may have been missed. Unmeasured cells that seem to be only the host with a little of the guest weren't counted."], "on HSE06": ["Our DFT code then relaxed the perfect cell and four of the defect's structures in HSE06, on the same lattice but without dispersion forces. The perfect cell's atoms moved by up to 0.01 Å, which gained 0.01 eV, and the defect's structures were given the same moves beforehand. The valence-band top and the gap of 1.86 eV are HSE06's by our DFT code for the crystal's own cell, whose atoms were relaxed likewise, but on a k-mesh and with its symmetry kept. That widened the gap by 0.01 eV.", "At each structure's end our DFT code searched for a lower electronic state, with the net spin free. The atoms were held in that search, so it can miss a state that is lower only once they have moved. For the states that count it found none more than 0.03 eV lower.", "With r²SCAN+rVV10, VASP also relaxed the states that are stable or nearly so in a larger supercell, of 108 atoms whose images lie 13.9 Å apart, and corrected them likewise. That changed their energies by +0.18 eV at 0, −0.03 eV at −1 and −0.31 eV at −2. In that cell they and the perfect crystal were last relaxed with four k-points in place of one, which by itself changed their energies by up to 0.01 eV, except that a state with a trapped or a widely spread carrier kept one, and takes that change from a state without it. HSE06 wasn't run in that cell, and its energies at those charges are given the same changes. A still larger cell might move a level by up to as much again, either way. Any other charge takes the change of the nearest one that was repeated without a trapped carrier. Where its own hole is spread and not trapped, that state takes the change of the one without it.", "As the Fermi level rises through the gap, the defect's charge goes from 0 to −2. (0/−2) lies 0.85 eV above the valence-band top and 1.01 eV below the conduction-band bottom. It takes more than one electron at once (negative U), and there the charge −1 lies 0.42 eV higher. No positive state was found to be stable in the gap.", "Counting from the valence-band top, the study from r²SCAN+rVV10's energies, in HSE06's gap of 1.85 eV on r²SCAN's structure, has (0/−2) at 0.66 eV.", "At a charge of −2, it has 3 S at 2.05 Å, where Hf had 6 S at 2.55 Å (of which 3 S are now 3.41 Å away), and lies 1.1 Å off the site. At a charge of 0, it has 4 S at 2.09 to 2.19 Å, where Hf had 6 S at 2.55 Å (of which 2 S are now 3.03 to 3.65 Å away), and lies 0.9 Å off the site, and one S atom has moved 1.3 Å towards the defect's site, and two S have formed a bond of 2.11 Å.", "The defect's own relaxation in HSE06 gained 0.03 eV at 0, 0.03 eV at −1 and 0.03 eV at −2.", "The following capture's numbers are only for information, and aren't settled, since one of its two states isn't counted as stable. At a charge of −1 the defect can capture a hole from the valence-band top, which frees 1.27 eV. Its luminescence isn't settled, since in one parabola the forces would account for under half of the relaxation within the cell (as where a bond forms or breaks, or more rarely where one k-point sets the two states' unlike orientations apart in energy), so these numbers are only for information. Of that relaxation, 0.18 eV is the correction for the cell's size, mostly for the ions' polarisation beyond it. The motion and its forces are only those within the cell. The two states' parabolas cross 0.03 eV up, which is the classical barrier to capture without light. Any error in HSE06's gap passes into these energies. This capture is at the level (0/−1), 1.27 eV above the valence-band top and 0.60 eV below the conduction-band bottom. That isn't among the levels above, since the state at a charge of −1 misses being stable by 0.42 eV where it comes nearest. In that state, with one unpaired electron and 82% of the atoms' spin on two S, it has 4 S at 2.12 to 2.23 Å, where Hf had 6 S at 2.55 Å (of which 2 S are now 3.18 to 3.44 Å away), and lies 0.8 Å off the site, and one S atom has moved 0.8 Å towards the defect's site."], "on DD-RSH-CAM": ["Our DFT code then relaxed the perfect cell and four of the defect's structures in DD-RSH-CAM, on the same lattice but without dispersion forces. The perfect cell's atoms moved by up to 0.01 Å, which gained 0.02 eV, and the defect's structures were given the same moves beforehand. The valence-band top and the gap of 2.07 eV are DD-RSH-CAM's by our DFT code for the crystal's own cell, whose atoms were relaxed likewise, but on a k-mesh and with its symmetry kept. That hardly changed the gap. DD-RSH-CAM's share of exact exchange falls from 100% at short range to 13% at long range, which is the inverse of the crystal's electronic permittivity, and is half way between at 0.4 Å. Where a band edge is made of d levels whose shell isn't full, DD-RSH-CAM's gap can be far too wide: by 1 to 3 eV in the monoxides from MnO to NiO (Liu et al., 2020, J. Phys.: Condens. Matter 32, 015502). In our tests it is 0.7 eV too wide in TiO₂, whose shell is empty, and in LiCoO₂, whose cobalt has no moment, it is 6.5 eV where HSE06 gives 4.2.", "At each structure's end our DFT code searched for a lower electronic state, with the net spin free. The atoms were held in that search, so it can miss a state that is lower only once they have moved. For the states that count it found none more than 0.03 eV lower.", "With r²SCAN+rVV10, VASP also relaxed the states that are stable or nearly so in a larger supercell, of 108 atoms whose images lie 13.9 Å apart, and corrected them likewise. That changed their energies by +0.18 eV at 0, −0.03 eV at −1 and −0.31 eV at −2. In that cell they and the perfect crystal were last relaxed with four k-points in place of one, which by itself changed their energies by up to 0.01 eV, except that a state with a trapped or a widely spread carrier kept one, and takes that change from a state without it. DD-RSH-CAM wasn't run in that cell, and its energies at those charges are given the same changes. A still larger cell might move a level by up to as much again, either way. Any other charge takes the change of the nearest one that was repeated without a trapped carrier. Where its own hole is spread and not trapped, that state takes the change of the one without it.", "As the Fermi level rises through the gap, the defect's charge goes from 0 to −2. (0/−2) lies 0.98 eV above the valence-band top and 1.08 eV below the conduction-band bottom. It takes more than one electron at once (negative U), and there the charge −1 lies 0.41 eV higher. No positive state was found to be stable in the gap.", "Counting from the valence-band top, the study from r²SCAN+rVV10's energies, in HSE06's gap of 1.9 eV, has (0/−2) at 0.66 eV. That puts (0/−2) 1.19 eV below HSE06's conduction-band bottom.", "At a charge of −2, it has 3 S at 2.05 Å, where Hf had 6 S at 2.55 Å (of which 3 S are now 3.41 Å away), and lies 1.1 Å off the site. At a charge of 0, it has 4 S at 2.09 to 2.19 Å, where Hf had 6 S at 2.55 Å (of which 2 S are now 3.03 to 3.65 Å away), and lies 1.0 Å off the site, and one S atom has moved 1.3 Å towards the defect's site, and two S have formed a bond of 2.10 Å.", "The defect's own relaxation in DD-RSH-CAM gained 0.02 eV at 0, 0.02 eV at −1 and 0.02 eV at −2.", "The following capture's numbers are only for information, and aren't settled, since one of its two states isn't counted as stable. At a charge of −1 the defect can capture a hole from the valence-band top, which frees 1.39 eV. Its luminescence isn't settled, since in one parabola the forces would account for under half of the relaxation within the cell (as where a bond forms or breaks, or more rarely where one k-point sets the two states' unlike orientations apart in energy), so these numbers are only for information. Of that relaxation, 0.18 eV is the correction for the cell's size, mostly for the ions' polarisation beyond it. The motion and its forces are only those within the cell. The two states' parabolas cross 0.01 eV up, which is the classical barrier to capture without light. Any error in DD-RSH-CAM's gap passes into these energies. This capture is at the level (0/−1), 1.39 eV above the valence-band top and 0.67 eV below the conduction-band bottom. That isn't among the levels above, since the state at a charge of −1 misses being stable by 0.41 eV where it comes nearest. In that state, with one unpaired electron and 82% of the atoms' spin on two S, it has 4 S at 2.12 to 2.23 Å, where Hf had 6 S at 2.55 Å (of which 2 S are now 3.19 to 3.44 Å away), and lies 0.8 Å off the site, and one S atom has moved 0.8 Å towards the defect's site."]}, "run_times": ["HSE06 single point, with a search for lower states, in our DFT code, 2 runs (54 atoms): 158 to 207 s each on 8 vCPUs (AMD EPYC).", "HSE06 relaxation, with a search for lower states, in our DFT code, 6 runs (54 atoms): 173 to 1,067 s each on 8 vCPUs (AMD EPYC, Intel Xeon).", "HSE06 band edges of the host in our DFT code (3 atoms): 7 s on 16 vCPUs (AMD EPYC).", "HSE06 relaxation of the host's own cell in our DFT code (3 atoms): 13 s on 8 vCPUs (Intel Xeon).", "HSE06 band edges of the host in our DFT code (3 atoms): 11 s on 8 vCPUs (AMD EPYC).", "DD-RSH-CAM single point, with a search for lower states, in our DFT code, 2 runs (54 atoms): 215 to 289 s each on 8 vCPUs (AMD EPYC).", "DD-RSH-CAM relaxation, with a search for lower states, in our DFT code, 6 runs (54 atoms): 166 to 1,190 s each on 8 vCPUs (AMD EPYC, Intel Xeon).", "DD-RSH-CAM band edges of the host in our DFT code (3 atoms): 7 s on 16 vCPUs (AMD EPYC).", "DD-RSH-CAM relaxation of the host's own cell in our DFT code (3 atoms): 11 s on 8 vCPUs (AMD EPYC).", "DD-RSH-CAM band edges of the host in our DFT code (3 atoms): 16 s on 8 vCPUs (Intel Xeon).", "HSE06 single point of a reference in our DFT code, 2 runs (2 atoms): 12 to 21 s each on 8 vCPUs (AMD EPYC).", "r²SCAN+rVV10 single point, with a search for lower states, in our DFT code, 3 runs (54 atoms): 73 to 132 s each on 8 vCPUs (Intel Xeon).", "r²SCAN+rVV10 single point of a reference in our DFT code, 2 runs (2 atoms): 4 to 22 s each on 8 vCPUs (Intel Xeon)."]}